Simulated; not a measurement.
{"step": "H2* → 2 H*", "covered_by": "CH2CHCH2*, 2 in the cell, or 1.8 a nm²", "face": "Mo(110)", "about": "Part of a network of reactions for the thermal atomic layer deposition of Mo on itself. The slab was cut from the crystal at rev-vdW-DF2's lattice (a = 3.149 Å), and is 6.7 Å thick, with its lowest 50% of atoms held. In rev-vdW-DF2's tests of this slab with Cl, CO and an adatom, a finer k-mesh than the energies' moved an energy of adsorption by up to 0.03 eV (1.5%), a wider cell (where the site was the same) by 0.02 eV (0.8%), and more held layers by 0.02 eV (0.9%), where the percentages are of those energies' mean size. ", "method": "Plane-wave PAW DFT in our DFT code. rev-vdW-DF2 made the structures and vibrations, from starts that learned potentials proposed, and r²SCAN+rVV10, optB88-vdW and RPBE are single points on those structures. optB88-vdW is close kin to rev-vdW-DF2, so their agreement shows little. RPBE has no dispersion, so it binds large fragments too weakly, to the slab and to each other. A star marks what is adsorbed. Energies are electronic, with no zero-point energy unless they say so. PET-MAD ran with D3 dispersion. The slab is Mo64, with its lowest 32 atoms held, in a cell of 1.12 nm² by 22.5 Å, with a dipole correction. Its k-mesh is 2×2 shifted for structures and 3×3 for energies, which are extrapolated from a Gaussian smearing of 0.2 eV. Each energy had a search for lower electronic states. rev-vdW-DF2's also tested for a magnet, and the other methods have spin only where it found one. In a bond or a structure the slab's atoms are marked (s) and the layer's (l), and z is from the slab's highest atom under the layer alone. Atoms count as bonded within 1.22 times the sum of their covalent radii plus 0.1 Å, and hollows of different stacking aren't told apart. Wavenumbers are with the slab held still, so by the reduced mass the stretch of a bond to one of its atoms is too low, by up to about half where that atom is much the lighter. The layer is held still too, so the stretch of a heavy atom's bond to one of its light atoms can be several times too low. The layer's copies are spectators, and whatever the equation names is added to them. Every structure has that same count, which stay whole on the slab but are arranged anew, and its energy is taken against the layer alone, as its own search arranged it, which needn't be the lowest way. What is added can squeeze the spectators into the rest of a small cell, which can cost more than on a wide face at this coverage. Only a metal atom that is added, bare or in a complex, may bond to spectators, and not if one of its ligands is their like. Any other bond to one counts as another species, and so as another step. Whether such a layer would form, or last at a process's temperature, isn't tested here. Each reactant and product is at its lowest found, in a cell of its own with the whole layer. But H2* was sought by landing the free molecule, so a lower form may lie behind a barrier. A path may pass through such a form, and the values still count from the given one.", "the_layer_alone_in_rev-vdW-DF2": {"copies_by_their_bonds": {"C to 1 Mo; C to 2 Mo; C to 3 Mo; H to 1 Mo (×2)": 2}}, "search": "The learned potential PET-MAD began 18 scans and 40 guesses with the bonds half made, tried tops in 112 further arrangements of the spectators, and refined the lowest. DFT tried 3 of its lowest paths, and a lower one may exist. Moves between sites, of the spectators too, are taken to be faster than the step.", "known_errors": ["Against 15 barriers of small molecules on Ru, Rh, Ir and NiAl, derived from measurements (three are those of functionals that match molecular beams, one of them RPBE), the mean absolute error was 0.41 eV (46% of the mean size) in rev-vdW-DF2, 0.50 (55%) in r²SCAN+rVV10, 0.35 (39%) in optB88-vdW and 0.16 (18%) in RPBE. On average rev-vdW-DF2 put the 7 from the gas 0.56 eV (77%) too low, the 5 splittings on the surface 0.29 eV (31%) too low and the 3 recombinations 0.28 eV (22%) too high. In rev-vdW-DF2, 29 differences between them of over 0.2 eV (0.87 on average) were 58% off, and 86% had the right sign. So rev-vdW-DF2 missed our pass mark (0.2 eV and 25%, with differences under 50% off and 85% right in sign). RPBE met it. Trends between faces are barely tested. No measured case had a halogen, a precursor or a large ligand, or was on Mo or a silicide.", "That check is of clean faces. Among spectators only two values were checked, water's binding among O on Ru and CO's barrier to burning among O on Rh (with 0.44 of a layer, against the measured 0.5), and the mean absolute error was 0.18 eV (20% of the mean size) in rev-vdW-DF2, 0.33 (37%) in r²SCAN+rVV10, 0.18 (21%) in optB88-vdW and 0.27 (30%) in RPBE. These are too few for a pass.", "A lower arrangement may exist. A fragment that is no step's reactant has seldom had such a start.", "Of 161 random states and tops on covered faces, a search twice as long from another seed found one lower by over 0.1 eV for 29 (18%), by 1.12 eV at most, and only a higher one for 25. It found one for 1 of the 2 that had none.", "In 14 random cases with no spin in the narrower cells, VASP's r²SCAN+rVV10 gave the saddles' heights over their two ends within 0.008 eV of this program's on average (1.0% of their mean size), and 0.04 eV at worst."], "outcome": "The top is a saddle that was converged on DFT's forces, with a negative curvature along its mode. DFT relaxations from its two sides gave the structures before and after it. Those could stop at 0.05 eV/Å, so either may be a shelf and no true minimum.", "top_above_the_reactants_eV": {"covered": {"rev-vdW-DF2": 0.04, "r²SCAN+rVV10": 0.01, "optB88-vdW": 0.05, "RPBE": 0.05, "range": "0.04 eV, of values near zero (0.04 eV without RPBE)"}, "clean": {"rev-vdW-DF2": 0.07, "r²SCAN+rVV10": 0.05, "optB88-vdW": 0.09, "RPBE": 0.07}}, "top_above_the_free_molecule_eV": {"covered": {"rev-vdW-DF2": -0.35, "r²SCAN+rVV10": -0.48, "optB88-vdW": -0.28, "RPBE": -0.12, "range": "0.36 eV, 117% of their mean size (0.20 eV without RPBE)", "signs": "agree"}, "clean": {"rev-vdW-DF2": -0.33, "r²SCAN+rVV10": -0.45, "optB88-vdW": -0.27, "RPBE": -0.14}}, "top_above_the_products_eV": {"covered": {"rev-vdW-DF2": 1.14, "r²SCAN+rVV10": 1.24, "optB88-vdW": 1.15, "RPBE": 1.14, "range": "0.10 eV, 9% of their mean size (0.10 eV without RPBE)"}, "clean": {"rev-vdW-DF2": 1.08, "r²SCAN+rVV10": 1.18, "optB88-vdW": 1.08, "RPBE": 1.02}}, "reaction_energy_eV": {"covered": {"rev-vdW-DF2": -1.11, "r²SCAN+rVV10": -1.23, "optB88-vdW": -1.09, "RPBE": -1.09, "range": "0.14 eV, 12% of their mean size (0.14 eV without RPBE)", "signs": "agree"}, "clean": {"rev-vdW-DF2": -1.01, "r²SCAN+rVV10": -1.13, "optB88-vdW": -0.99, "RPBE": -0.95}}, "rise_of_the_top_from_the_clean_face_eV": {"rev-vdW-DF2": -0.02, "r²SCAN+rVV10": -0.03, "optB88-vdW": -0.02, "RPBE": 0.02, "range": "0.05 eV, of values near zero (0.01 eV without RPBE)", "signs": "too near zero to tell"}, "entrance": "PET-MAD pressed the molecule through the layer onto the slab and lifted it off in several ways, and DFT relaxed only the highest point of the lowest one or two, with the height of its centre held and springs that keep its bonds from stretching far, which can raise it. A point whose layer then moved by over 0.8 Å is passed over, so the easiest way in may be lower. It lay 4.1 Å from the slab, and at -0.05 eV against the free molecule in rev-vdW-DF2. So no clear barrier over the gas was seen, but the potential may hide one further in.", "rates": {"about": "By transition-state theory, at kT/h over the highest in free energy of the top and the two sides, with no tunnelling, diffusion or count of equivalent paths. Where two fragments meet, a constant is per site, and is to be multiplied by both coverages. The adsorbate's atoms vibrate harmonically on a rigid slab, with imaginary modes and those under 50 cm⁻¹ raised to that, which understates the entropy of what is loosely bound. They leave out the layer's own vibrations and the entropy of its arrangements.", "°C": [200, 300, 400], "forward": "In every method its free energy only falls, so it's at the theory's ceiling of kT/h, about 1e13 per s.", "backward": {"rev-vdW-DF2_zero_point_change_to_the_top_eV": -0.07, "rev-vdW-DF2_prefactor_over_the_top_at_300_°C_per_s": "3.4e+13", "log10_rate_constant_per_s": {"rev-vdW-DF2": [1.6, 3.9, 5.4], "r²SCAN+rVV10": [0.3, 2.8, 4.5], "optB88-vdW": [1.8, 4.0, 5.6], "RPBE": [1.8, 4.0, 5.6], "range": [1.5, 1.2, 1.1], "range_without_RPBE": [1.5, 1.2, 1.1]}}, "from_the_gas": {"about": "Of an ideal gas that is trapped at every collision, and then either leaves or takes this step, on 15 sites a nm². It assumes a free way to where the path begins, which may be a ready hole in the layer, so the real chance may be orders of magnitude lower.", "collisions_per_site_and_s_at_10_Pa": [57000.0, 52000.0, 48000.0], "log10_chance_per_collision_if_the_way_in_is_free": {"rev-vdW-DF2": [0.0, 0.0, 0.0], "r²SCAN+rVV10": [0.0, 0.0, 0.0], "optB88-vdW": [0.0, 0.0, 0.0], "RPBE": [-0.4, -0.5, -0.5], "range": [0.4, 0.5, 0.5], "range_without_RPBE": [0.0, 0.0, 0.0]}}}, "in_rev-vdW-DF2": {"apart": {"H2*": "H to 1 Mo (×2)", "H*": "H to 3 Mo"}, "along_the_path": {"before": {"eV_against_the_top_on_the_structures_mesh": -0.05, "parting_H1–H2_Å": 0.88, "bonded": "H to 1 Mo (×2)"}, "top": {"eV_against_the_top_on_the_structures_mesh": 0.0, "parting_H1–H2_Å": 1.1, "bonded": "H to 1 Mo (×2)"}, "after": {"eV_against_the_top_on_the_structures_mesh": -1.06, "parting_H1–H2_Å": 3.13, "bonded": "H to 3 Mo (×2)"}}, "at_the_top": {"bonds_to_the_slab_Å": {"H1–Mo(s)": [1.81], "H2–Mo(s)": [1.8]}, "bader_charge_e": -0.37, "bader_charges_e": {"H1": -0.18, "H2": -0.19}, "work_function_eV": {"the_layer_alone": 3.99, "with_it": 3.96}, "wavenumbers_cm-1": "862i 255 320 461 1585 1703", "to_the_nearest_spectators_Å": ["H1–H(l) 2.72", "H1–H(l) 2.96"], "structure_Å": "H1 0.00 0.00 1.52; H2 1.05 -0.20 1.76; Mo(s) 0.92 -0.13 -0.04; H(l) -1.13 -2.09 2.83; H(l) 0.51 2.89 1.94"}}, "doubts": ["Some of these results are doubtful; see the notes after them."], "notes_on_the_results": {"doubts": ["On PET-MAD 17 of 40 starts of H2* on the clean face broke up, so it may split as it lands. Its state is only the lowest that stayed whole."]}, "run_times": ["a search for a fragment's layers with the learned potential PET-MAD (128 atoms): 2,305 s on 16 vCPUs (AMD EPYC).", "anneals by molecular dynamics, and relaxations with a learned potential, and not DFT (80 atoms): 103 s on one shared H100.", "relaxations with a learned potential, and not DFT (80 atoms): 1 s on one shared H100.", "rev-vdW-DF2 relaxation of a slab in our DFT code, 4 runs (80 atoms): 76 to 92 s each on 16 vCPUs (AMD EPYC).", "rev-vdW-DF2 single point on a slab in our DFT code, with a search for lower electronic states, 4 runs (80 to 82 atoms): 27 to 432 s each on 16 vCPUs (AMD EPYC, Intel Xeon).", "a search for a fragment's poses with the learned potential PET-MAD (66 atoms): 113 s on 16 vCPUs (AMD EPYC).", "a search for a step's saddles with the learned potential PET-MAD, 2 runs (66 to 82 atoms): 154 to 935 s each on 16 vCPUs (AMD EPYC, Intel Xeon).", "a search for a fragment's poses among spectators with the learned potential PET-MAD (82 atoms): 446 s on 16 vCPUs (Intel Xeon).", "rev-vdW-DF2 search for a saddle and its ends in our DFT code, with the learned potential PET-MAD choosing the steps (82 atoms): 653 s on 16 vCPUs (AMD EPYC).", "r²SCAN+rVV10 single point on a slab in our DFT code, with a search for lower electronic states, 2 runs (80 to 82 atoms): 192 to 448 s each on 16 vCPUs (Intel Xeon).", "optB88-vdW single point on a slab in our DFT code, with a search for lower electronic states, 2 runs (80 to 82 atoms): 49 to 56 s each on 16 vCPUs (AMD EPYC).", "RPBE single point on a slab in our DFT code, with a search for lower electronic states, 2 runs (80 to 82 atoms): 44 to 86 s each on 16 vCPUs (AMD EPYC, Intel Xeon).", "rev-vdW-DF2 force constants of an adsorbate by finite differences in our DFT code (82 atoms): 164 s on 16 vCPUs (AMD EPYC)."]}